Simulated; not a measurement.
{"formula": "Ti5Si3", "space_group": "P6_3/mcm", "property": "dilute substitutional solute", "of": {"solute": "Fe"}, "method": {"name": "r²SCAN supercell, relaxed in a fixed cell and corrected for its strain", "program": "dft", "known_error": "In pure non-magnetic metals, plain r²SCAN missed 22 measured heats of solution by 0.13 eV on average and up to 0.5, 32 changes of volume by 0.6 Å³ and up to 3.8, with transition metals' the worst, and 18 bindings with a vacancy by 0.07 eV and up to 0.2, and all three heats at saturation were 0.3 to 0.7 eV too high; no compound was checked."}, "notes": ["One atom of Fe took the place of one of Ti or Si in a supercell of 96 atoms that repeats every 10.2 Å, and the atoms were relaxed in the fixed cell. Each of three unlike sites was calculated.", "No site between the atoms was calculated. Each relaxation kept its starting symmetry, so a lower form with less would have been missed. Zero-point motion and the entropy of vibrations are left out.", "An element's sites are numbered in the order in which the structure lists them."], "structure": {"cell": {"a": 7.445, "c": 5.112}, "sites": [["Ti", "4d", "1/3", "2/3", 0], ["Ti", "6g", 0.2506, 0, 0.25], ["Si", "6g", 0.6081, 0, 0.25]], "relaxed_in": "r²SCAN", "starting_structure": "a measured one from the Crystallography Open Database"}, "values": {"heat_of_solution_from_its_element_eV": null, "heat_of_solution_at_saturation_eV": null, "change_of_volume_Å3_per_solute_atom": null}, "ground_state": {"method": "r²SCAN", "program": "dft", "energy_above_hull_meV_per_atom": 0, "magnetic_order": "none"}, "notes_on_the_results": {"notes": ["With the Fe on Ti1, a check fails. It changes the moments of atoms over 5.0 Å away by up to 0.4 μB, so the supercell has left the crystal's magnetic state. So the numbers below are only as calculated, and none counts as a value.", "Its heat of solution on Ti1 is 0.25 eV, counted from ferromagnetic bcc Fe (space group Im-3m). That is for the growth of the host that favours the solute most, with a chemical potential, counted from the element at 0 K, of −0.71 eV for Ti, in equilibrium with solid Ti₅Si₄ from the Materials Project. It would be 0.48 eV on Si and 0.99 eV on Ti2, in the growth that favours each. At saturation the heat on Ti1 is 0.53 eV, with chemical potentials, counted from the elements at 0 K, of −0.28 eV for Fe and −0.71 eV for Ti, in equilibrium with solid Ti₅Si₄ from the Materials Project and solid TiFeSi from the Materials Project. The higher that is, the less dissolves. r²SCAN puts the magnetic metal Fe too low in energy beside many of its compounds, so a heat that is counted from it may be some tenths of an eV too high, above all where the solute loses its moment.", "Relaxing moves the nearest atoms: 2 Ti by 0.03 Å inwards on average; 6 Si by 0.06 Å inwards on average. By the cell's stress and the host's bulk modulus, each atom of Fe would shrink the crystal by 6.6 Å³, or 43% of a mean atom's volume. The Fe has a moment of 2.29 μB. A real solute's may fluctuate or be screened, which this calculation can't show, and its size and heat depend on it."]}, "run_times": {"this_property": ["Choice of a supercell: 2 s on 16 vCPUs (Intel Xeon).", "r²SCAN single point, 7 runs: from 11 s (16 atoms, 900 k-points) to 9.1 min (96 atoms, 150 k-points, spin-polarised) on 16 vCPUs (AMD EPYC), summing to 26 min.", "r²SCAN single point, 2 runs (96 atoms, 150 k-points, spin-polarised): 8.6 to 11 min each on 32 vCPUs (AMD EPYC).", "r²SCAN relaxation in a fixed cell, 9 runs (96 atoms, 3×3×3 k-mesh): from 88 s (4 steps) to 9.3 min (spin-polarised, 5 steps) on 16 vCPUs, summing to 34 min.", "Together these used 27 vCPU-hours.", "Its runs, timed or not, include those on the perfect crystal, but not any shared ones behind its elements' energies and its competing phases."]}}